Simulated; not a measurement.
{"formula": "YbOs2Si2", "space_group": "I4/mmm", "property": "surface energy and work function", "of": {"face": "(1 0 1)", "termination": "half a plane of Yb, with Os at 0.95 Å beneath it as cut"}, "method": {"name": "r²SCAN on a slab", "program": "dft", "known_error": "In our r²SCAN tests on four faces of Fe and Ni, work functions were 0.25 to 1.0 eV too low, and Fe's mean surface energy matched measurement; other magnets' are untested."}, "notes": ["The slab was started in the crystal's magnetic order, and no other was tried at the face.", "Its f electrons can settle in other orbitals than the crystal's, which isn't checked directly. In our tests that moved a metal's surface energy by about 0.1 J/m², and made an oxide's far too high.", "The surface stress is rough: in our test on one face of a metal, it went from 0.8 to 1.9 N/m with the mesh and the thickness.", "The moments are sizes, for each element's outermost atoms, however deep those lie. Each is within a sphere whose radius is about 0.4 of its atom's shortest bond, so a change in that bond at the face changes the value by that alone.", "The cut leaves half of one plane on each side, and a face that ends in a whole plane can have very different values.", "The cut breaks 18.4 Yb–Os (3.18 Å), 18.4 Yb–Si (3.19 Å), 9.2 Os–Os (2.94 Å) and 9.2 Os–Si (2.38 Å) bonds per nm², for the two new faces together.", "The slab is bare and stoichiometric. A learned potential (PET-OMat) chose its cut and starting positions, from which r²SCAN relaxed it. A reconstruction may have been missed, and no other thickness was tried.", "The values leave out spin–orbit coupling.", "The remaining notes are on the crystal's structure and ground state.", "r²SCAN binds trivalent Yb too weakly, by about 0.6 eV for each Yb atom beyond its usual error, and divalent YbCl₂ by 0.4, in our tests against measurement. It also puts Yb's filled 4f levels too high, which narrows the gap of a compound of divalent Yb or closes it."], "caution": "The crystal's structure or ground state is in some doubt; see the notes after the results.", "structure": {"cell": {"a": 4.154, "c": 9.635}, "sites": [["Yb", "2a", 0, 0, 0], ["Os", "4d", 0, 0.5, 0.25], ["Si", "4e", 0, 0, 0.3706]], "relaxed_in": "r²SCAN", "starting_structure": "a calculated one from the Materials Project", "slab": {"atoms": 40, "thickness_A": 15.3, "surface_cell": {"a": 4.15, "b": 10.49, "gamma": 90.0}}}, "values": {"surface_energy_J_per_m2": 2.44, "work_function_eV": 3.81, "tensile_surface_stress_averaged_over_directions_N_per_m": 0.9, "outer_atoms_move_out_from_slab_middle_A": {"Yb": -0.26}, "moment_within_spheres_of_topmost_atoms_μB": {"Yb": 0.05}, "their_moment_within_spheres_in_the_crystal_μB": {"Yb": 0.32}}, "ground_state": {"method": "r²SCAN", "program": "dft", "energy_above_hull_meV_per_atom": 0, "magnetic_order": "antiferromagnetic", "kind_of_order_is_decided_in_this_method": false}, "notes_on_the_results": {"notes": ["Another cut of this face gives 2.47 J/m², as the mean of its two sides.", "The remaining notes are on the crystal's structure and ground state.", "The magnetic order is undecided, since the lowest states are too close to rank with confidence. DFT often gives a metal weak moments that the real one lacks, so this one's may not be real.", "Spin–orbit coupling takes the ground state's density of states at the Fermi level from 1.11 to 1.52 per eV per atom. So large a change may come from a sharp peak, and is then unreliable.", "Spin–orbit coupling takes the ground state's largest spin moment from 0.32 to 0.21 μB."]}, "run_times": {"this_property": ["The learned potential PET-OMat, first guess at the structure, which DFT may not use (10 atoms): 11 s on 4 vCPUs (AMD EPYC).", "The learned potential PET-OMat, screening and relaxations of candidate slabs, 3 runs (at most 96 atoms): from 28 s (1 face) to 2.6 min (12 faces) on 16 vCPUs, summing to 3.5 min.", "r²SCAN relaxation in a fixed cell, 5 runs (spin-polarised, cell with vacuum): from 1.7 min to 3.5 min (both of those: 30 atoms, 45 k-points, 5 steps) on 16 vCPUs (AMD EPYC), summing to 13 min.", "r²SCAN single point, 10 runs (spin-polarised): from 55 s (10 atoms, 1,274 k-points) to 4.1 min (40 atoms, 84 k-points, cell with vacuum) on 16 vCPUs (AMD EPYC), summing to 23 min.", "Together these used 10 vCPU-hours.", "These runs were for 5 cuts of its faces together."]}}